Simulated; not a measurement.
{"formula": "La2RhAgC", "space_group": "P4/mmm", "property": "Bader charges", "method": {"name": "r²SCAN, with Bader's analysis of the density", "program": "our DFT code", "known_error": "In our tests on over 100 crystals, our DFT code's and VASP's mean charges of an element differed by 0.01 e in the median, and by about 0.3 e at most, in perchlorates, where our DFT code's match a calculation with all the electrons."}, "notes": ["A Bader charge is not an oxidation state: in a salt it's usually smaller, and in an alloy it also counts how the atoms share the space.", "Our own script averages the atoms' charges, and gives any maximum of the density on a bond between two like atoms of a non-metal or metalloid to those atoms.", "Electrons between the atoms, as in an electride, count as an atom's unless the density has a maximum there."], "values": {"mean_charges_e": {"La": 1.52, "Rh": -0.63, "Ag": -1.09, "C": -1.33}, "mean_basin_volumes_Å3": {"La": 22.8, "Rh": 24.2, "Ag": 29.8, "C": 12.7}}, "structure": {"cell": {"a": 5.375, "c": 3.88}, "sites": [["La", "2e", 0, 0.5, 0.5], ["Rh", "1a", 0, 0, 0], ["Ag", "1c", 0.5, 0.5, 0], ["C", "1b", 0, 0, 0.5]], "relaxed_in": "r²SCAN", "starting_structure": "a calculated one from the Alexandria database"}, "ground_state": {"method": "r²SCAN", "program": "our DFT code", "energy_above_hull_meV_per_atom": 87, "magnetic_order": "none"}, "run_times": {"this_property": ["Our DFT code, r²SCAN single point with Bader charges (5 atoms, 784 k-points): 14 s on 4 vCPUs (AMD EPYC)."]}}